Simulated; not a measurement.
{"formula": "Be2SnGeP4", "space_group": "I-4", "property": "surface energy and band edges", "of": {"face": "(1 0 1)", "terminations": ["half a plane of P, with Be at 0.69 Å beneath it as cut", "half a plane of P, with Be at 0.50 Å beneath it as cut"]}, "method": {"name": "r²SCAN on a slab, with HSE06 for the band edges that are marked so", "program": "dft", "known_error": "In our tests on ten faces, ionisation energies were on average 0.4 eV off in HSE06 and 0.8 in r²SCAN, and up to 1.1 and 1.7 too low (MgO), and seven faces' affinities 0.3 and 0.4 eV off on average, and up to 0.9 and 1.2; the surface energy is untested."}, "notes": ["The band edges are the crystal's own, and leave out the face's states in the gap, which either side may hold.", "The cut leaves half of one plane on each side, and a face that ends in a whole plane can have very different values.", "The cut breaks 9.5 Be–P (2.18 to 2.20 Å), 1.6 Ge–P (2.35 Å) and 1.6 Sn–P (2.49 Å) bonds per nm², for the two new faces together.", "The slab's two sides differ, so its energy and stress are their means, and any pair of numbers is in the order of the terminations.", "The slab is bare and stoichiometric. A learned potential (PET-OMat) chose its cut and starting positions, from which r²SCAN relaxed it, with its middle held. A reconstruction may have been missed.", "The values leave out spin–orbit coupling.", "The remaining notes are on the crystal's structure and ground state.", "The gap in r²SCAN is typically 20 to 30% too narrow, by our tests."], "structure": {"cell": {"a": 5.298, "c": 10.646}, "sites": [["Be", "2a", 0, 0, 0], ["Be", "2c", 0, 0.5, 0.25], ["Sn", "2b", 0, 0, 0.5], ["Ge", "2d", 0, 0.5, 0.75], ["P", "8g", 0.2121, 0.235, 0.1302]], "relaxed_in": "r²SCAN", "starting_structure": "a calculated one from the Open Quantum Materials Database", "slab": {"atoms": 80, "thickness_A": 23.7, "surface_cell": {"a": 6.51, "b": 9.92, "gamma": 102.8}}}, "values": {"mean_surface_energy_J_per_m2": 1.17, "ionisation_energy_eV": [4.95, 5.06], "electron_affinity_eV": [3.78, 3.89], "ionisation_energy_hse06_eV": [5.18, 5.3], "electron_affinity_hse06_eV": [3.55, 3.67], "empty_surface_states_below_conduction_bottom_eV": 0.25, "mean_tensile_surface_stress_averaged_over_directions_N_per_m": 2.1, "outer_atoms_move_out_from_slab_middle_A": [{"P": -0.25}, {"P": 0.04}]}, "ground_state": {"method": "r²SCAN", "program": "dft", "energy_above_hull_meV_per_atom": 15, "magnetic_order": "none"}, "notes_on_the_results": {"notes": ["Relaxing forms new P–P bonds of 2.29 Å.", "Another cut of this face gives 1.31 J/m², as the mean of its two sides.", "Another cut of this face gives 1.2 J/m², as the mean of its two sides."]}, "run_times": {"this_property": ["The learned potential PET-OMat, first guess at the structure, which DFT may not use (8 atoms): 9 s on 4 vCPUs (Intel Xeon).", "The learned potential PET-OMat, screening and relaxations of candidate slabs, 3 runs (at most 128 atoms): from 60 s (1 face) to 4.5 min (14 faces) on 16 vCPUs, summing to 6.8 min.", "r²SCAN single point, 35 runs: from 11 s (16 atoms, 72 k-points) to 4.8 min (80 atoms, 54 k-points, cell with vacuum) on 16 vCPUs, summing to 39 min.", "r²SCAN single point, 8 runs: from 10 s (8 atoms, 112 k-points) to 2.0 min (48 atoms, 18 k-points, cell with vacuum) on 4 vCPUs, summing to 4.9 min.", "r²SCAN relaxation in a fixed cell (24 atoms, 9 k-points, cell with vacuum, 5 steps): 38 s on 4 vCPUs (Intel Xeon 6975P-C).", "r²SCAN relaxation in a fixed cell, 12 runs (cell with vacuum): from 21 s (24 atoms, 12 k-points, 6 steps) to 3.0 min (80 atoms, 24 k-points, 6 steps) on 16 vCPUs (AMD EPYC), summing to 15 min.", "r²SCAN relaxation in a fixed cell (48 atoms, 8 k-points, cell with vacuum, 10 steps): 6 s on one H100 GPU.", "r²SCAN single point with band energies, 4 runs (cell with vacuum): from 82 s (40 atoms, 25 k-points, bands at 20 k-points) to 3.6 min (64 atoms, 18 k-points, bands at 22 k-points) on 16 vCPUs (AMD EPYC), summing to 9.0 min.", "r²SCAN single point with band energies, 2 runs (8 atoms, bands at 1 k-point): 8 s (5×5×5 k-mesh) and 8 s (4×4×4 k-mesh) on 4 vCPUs (AMD EPYC).", "HSE06 single point with band energies, 2 runs (8 atoms, 5×5×5 k-mesh): 11 s (bands at 1 k-point) and 20 s (bands at 3 k-points) on 16 vCPUs (AMD EPYC).", "HSE06 single point, 6 runs (cell with vacuum): from 3.3 min (24 atoms, 9 k-points) to 34 min (48 atoms, 12 k-points) on 16 vCPUs (AMD EPYC), summing to 82 min.", "Together these used 41 vCPU-hours and 6 s of an H100.", "These runs were for 7 cuts of its faces together."]}}